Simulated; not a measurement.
{"defect": "C in place of O", "place": "1.0 Å from the electrode's outer plane at interface 1", "stack": "amorphous ZrO₂ between TiN(001) electrodes with 5.2 more O per nm²", "series": ["C in place of O, in a stack of amorphous ZrO₂ between TiN(001) electrodes with 5.2 more O per nm², by its depth", "Impurities in place of O at interface 1, in a stack of amorphous ZrO₂ between TiN(001) electrodes with 5.2 more O per nm², by the element", "C in place of O at the interface, for amorphous ZrO₂ between electrodes, by the electrode"], "model": "The clean cell has 298 atoms and an area of 116 Å², with sides of 10.8 and 10.8 Å. It repeats the electrode and the oxide with no vacuum, so it's a shorted capacitor with two interfaces, whose outer planes of metal are 19.7 Å apart. The electrode is 5 atomic planes of rock-salt TiN(001). It has r²SCAN's lattice. The oxide has 6 O atoms beyond its formula for each interface. So thin a glass lies partly in layers along the electrodes. The learned potential PET-MAD melted the oxide and cooled it over 19 ps to its bulk's density, with springs that kept the electrode whole and the layers from mixing. r²SCAN took the lowest of 3 such stacks, tried 28 local disturbances on it (none of the last round lowered it by over 0.06 eV), and relaxed its atoms and period. It is one model, and a real interface has many structures. A barrier comes from a straight line through the oxide's inner potentials, extended towards the metal, though in a glass they can bend. ", "method": "Plane-wave PAW DFT, with waves that fade out about a cutoff of 510 eV and end at 561, a shifted 2×2×1 k-mesh and 0.2 eV of Gaussian smearing, extrapolated to none. The meta-GGA r²SCAN relaxed all the atoms. The screened hybrid HSE06, the meta-GGA LAK and the GGA PBEsol are single points on its structures. Each functional's last run had a search for lower electronic states, and a free spin unless a note says otherwise. A hybrid gives the oxide the widest gap of these, and is the least suited to the metal. The learned potential PET-MAD relaxed 28 starts at this site. r²SCAN relaxed 3 of the resulting forms. Before r²SCAN's lowest form was chosen, another learned potential relaxed 64 distortions of the best so far, and r²SCAN relaxed 3 of the new forms that it gave. The lattice is the clean stack's. Every formation energy includes r²SCAN's step to a 4×4×1 mesh, which is −0.00 eV. The oxide's band edges are its bulk's in the same functional, lined up by the potential at its inner atoms. A glass's lie in the tails of its bands. The cell is neutral, so any charge on the defect comes from the electrodes, whose Fermi level sets it. Every value is for this cell's 8.6 × 10¹³ defects per cm², with no correction to a lone defect. Inside the oxide that density favours smaller charges, lowers a positive defect's levels and raises a negative one's. No value has vibrations or temperature.", "known_errors": "Against 10 measured barriers for electrons, in stacks with stoichiometric interfaces, HSE06 was 1.34 eV off on average (42% of their size), mostly too low. That failed our check, as it did no better between like cases than predicting no change. Against 8 measured barriers for electrons, in stacks with oxidised interfaces, HSE06 was 0.80 eV off on average (25% of their size), mostly too low. That failed our check, as it did no better between like cases than predicting no change. A defect's shift of the barrier had the measured sign in 9 of 9 cases in HSE06, as a median over sites, though 7 of those medians were under 0.1 eV. No formation energy or size of a shift was checked. Where this model's barriers differ from a real gate's, a defect inside the oxide can take another charge there, and its energy differs by about its charge times that. In r²SCAN, doubling the cell's area (at one k-point) lowered the formation energies of charged defects inside the oxide by 0.07 to 0.21 eV in HfO₂ (four cases, averaging 3.5% of their mean size) and by 0.4 to 0.5 eV in SiO₂ (three, 23%). It moved two in amorphous Al₂O₃ by −0.1 and +0.7 eV, the second of which had rebuilt the small cell's glass, and two at an interface by up to 0.06 eV. A harder search, from other random starts, agreed within 0.02 eV in 22 of 23 sampled cases, and lowered one O vacancy in a glass by 1.4 eV (23%). Both used only PET-MAD. Further starts from another learned potential lowered 5 of 50 cases by over 0.1 eV, by a median of 0.4 eV (19%) and up to 4.8, and the method says whether this case had those. No search annealed, so a lower form can still be missed, above all in a glass.", "notes": ["In r²SCAN O211 has left its own site and taken the O's, so the values include that move.", "In r²SCAN O169 and O211 have moved in a chain, so in effect one O has left its site, 5.6 Å from the electrode's outer plane at interface 1, in the amorphous ZrO₂, for a place 5.1 Å away and 2.1 Å from the electrode's outer plane at interface 1. So the values are of the defect together with that rearrangement.", "In r²SCAN the bonding also changed over 5 Å from the defect (Zr140–O268 and Zr195–O268), which is particular to this model, and the bands' shifts include that dipole. Atoms there moved by up to 1.1 Å, so in another cell the energy could differ by half an eV or more.", "The barrier's shift is this form's, and not the defect's in general. In r²SCAN another form, in which no atom has left its site, is 1.41 eV higher, and at this cell's density shifts it by +0.23 eV instead of −0.18."], "conventions": "A formation energy exchanges atoms with graphite and O₂ molecules. A solid element has its r²SCAN structure and no spin. Edges and peaks count from the Fermi level, and the near atoms' places from the defect, with z rising through the oxide from interface 1 to 2. The barrier runs from the Fermi level to the oxide's conduction edge. The bands' shift fades towards a far electrode because the two are shorted. The barrier's shift follows that of the bands back to the nearer interface, and a positive one raises the electrode's effective work function. A peak is one in the density of Kohn–Sham states on the oxide's atoms near the defect, between −5 and +2.8 eV, and isn't a charge transition level. An orbital of both spins that lay wholly on those atoms would count as two states.", "the_site_in_the_clean_stack_in_r²SCAN": [{"atom": "O202", "bonds_angstrom": ["Ti 1.87", "Zr 2.12", "Zr 2.19"], "bader_charge": -1.25}], "electron_barrier_of_the_clean_interface_eV": {"HSE06": 2.13, "LAK": 1.77, "r²SCAN": 1.78, "PBEsol": 1.55}, "agreement_of_the_functionals": {"formation_energy": "the same sign in all, with a spread of 0.62 eV, or 10% of its mean size", "shift_of_the_barrier": "the same sign in all, with a spread of 0.05 eV, or 28% of its mean size"}, "relaxed_structure": {"r²SCAN": {"bonds_angstrom": {"C299": {"N114": 1.36, "Ti118": 2.19, "Ti119": 2.22, "Ti125": 2.28, "Zr175": 2.31}}, "new_bonds_between_host_atoms_angstrom": {"Ti125–O211": 1.93, "Zr140–O268": 2.11, "O154–Zr170": 2.44, "O211–Zr258": 2.13}, "broken_bonds_angstrom": {"O132–Zr203": 3.53, "Zr150–O209": 3.1, "O169–Zr208": 4.11, "Zr175–O198": 3.4, "Zr175–O211": 3.6, "Zr195–O211": 4.33, "Zr195–O268": 3.48, "O211–Zr220": 4.29}, "largest_move_of_a_host_atom_angstrom": {"within 5 Å": 2.77, "beyond": 1.09}, "near_atoms_angstrom": {"C299": [0.0, 0.0, 0.0], "N114": [-0.04, -0.05, -1.36], "Ti118": [2.01, 0.33, -0.81], "Ti119": [-0.44, 1.98, -0.9], "Ti125": [0.4, -2.09, -0.82], "Zr175": [0.49, 0.93, 2.06], "Ti126": [-2.14, -0.48, -0.88], "O291": [-2.36, -0.81, 0.98], "O252": [2.4, 0.59, 1.15], "O227": [-0.31, 2.53, 0.98], "O211": [0.28, -2.52, 1.06], "N108": [1.6, 2.39, -1.2], "N113": [2.42, -1.72, -1.15], "N115": [-2.59, 1.56, -1.12], "N122": [-1.71, -2.56, -1.09], "Ti96": [-0.04, -0.06, -3.29], "O284": [-1.36, 1.02, 3.15]}}}, "other_minima_without_the_electronic_search": {"r²SCAN": [{"eV_higher": 0.44, "bonded_to": "two Zr, one O and one Ti"}, {"eV_higher": 1.41, "bonded_to": "two Zr and one Ti"}, {"eV_higher": 1.5, "bonded_to": "two O, one Ti and one Zr"}]}, "electrons": {"HSE06": {"oxide_edges_nearest_the_defect_in_the_clean_stack_eV": {"valence": -2.93, "conduction": 2.13}, "those_edges_as_the_layer_of_defects_shifts_them_eV": {"valence": -3.06, "conduction": 2.01}, "peaks_that_it_adds_in_that_gap": [{"eV": -1.91, "state": "filled", "states_on_the_near_atoms": 1.1, "mostly_on": ["C299", "O211", "O291"]}], "bader_electrons_gained_by_the_electrode": 0.21, "bader_charges": {"C299": -0.6, "N114": -1.73, "Ti118": 2.0, "Ti119": 2.02, "Ti125": 2.02, "Zr175": 2.7}, "their_changes_from_the_clean_stack": {"N114": 0.0, "Ti118": -0.12, "Ti119": -0.09, "Ti125": -0.08, "Zr175": -0.02}, "spin_on_the_near_atoms_muB": 0.0, "shift_of_the_oxide's_bands_eV_by_distance_from_that_interface": {"4 Å": -0.11, "7 Å": -0.16, "10 Å": -0.09, "13 Å": -0.07, "15 Å": -0.03}}, "LAK": {"oxide_edges_nearest_the_defect_in_the_clean_stack_eV": {"valence": -2.32, "conduction": 1.77}, "those_edges_as_the_layer_of_defects_shifts_them_eV": {"valence": -2.45, "conduction": 1.64}, "peaks_that_it_adds_in_that_gap": [{"eV": -1.55, "state": "filled", "states_on_the_near_atoms": 1.1, "mostly_on": ["C299", "O211", "O291"]}], "bader_electrons_gained_by_the_electrode": 0.21, "bader_charges": {"C299": -0.59, "N114": -1.75, "Ti118": 2.01, "Ti119": 2.03, "Ti125": 2.03, "Zr175": 2.69}, "their_changes_from_the_clean_stack": {"N114": -0.02, "Ti118": -0.11, "Ti119": -0.09, "Ti125": -0.08, "Zr175": -0.01}, "spin_on_the_near_atoms_muB": 0.0, "shift_of_the_oxide's_bands_eV_by_distance_from_that_interface": {"4 Å": -0.12, "7 Å": -0.14, "10 Å": -0.08, "13 Å": -0.07, "15 Å": -0.05}}, "r²SCAN": {"oxide_edges_nearest_the_defect_in_the_clean_stack_eV": {"valence": -2.21, "conduction": 1.78}, "those_edges_as_the_layer_of_defects_shifts_them_eV": {"valence": -2.34, "conduction": 1.66}, "peaks_that_it_adds_in_that_gap": [{"eV": -1.48, "state": "filled", "states_on_the_near_atoms": 1.0, "mostly_on": ["C299", "O211", "O291"]}], "bader_electrons_gained_by_the_electrode": 0.21, "bader_charges": {"C299": -0.56, "N114": -1.69, "Ti118": 1.95, "Ti119": 1.97, "Ti125": 1.97, "Zr175": 2.66}, "their_changes_from_the_clean_stack": {"N114": -0.01, "Ti118": -0.11, "Ti119": -0.09, "Ti125": -0.08, "Zr175": -0.01}, "spin_on_the_near_atoms_muB": 0.0, "shift_of_the_oxide's_bands_eV_by_distance_from_that_interface": {"4 Å": -0.12, "7 Å": -0.14, "10 Å": -0.08, "13 Å": -0.07, "15 Å": -0.04}}, "PBEsol": {"oxide_edges_nearest_the_defect_in_the_clean_stack_eV": {"valence": -1.93, "conduction": 1.55}, "those_edges_as_the_layer_of_defects_shifts_them_eV": {"valence": -2.02, "conduction": 1.46}, "peaks_that_it_adds_in_that_gap": [{"eV": -1.35, "state": "filled", "states_on_the_near_atoms": 0.9, "mostly_on": ["C299", "O211", "O291"]}], "bader_electrons_gained_by_the_electrode": 0.17, "bader_charges": {"C299": -0.55, "N114": -1.58, "Ti118": 1.85, "Ti119": 1.86, "Ti125": 1.86, "Zr175": 2.54}, "their_changes_from_the_clean_stack": {"N114": 0.0, "Ti118": -0.1, "Ti119": -0.08, "Ti125": -0.07, "Zr175": -0.02}, "spin_on_the_near_atoms_muB": 0.0, "shift_of_the_oxide's_bands_eV_by_distance_from_that_interface": {"4 Å": -0.08, "7 Å": -0.12, "10 Å": -0.07, "13 Å": -0.06, "15 Å": -0.03}}}, "run_times": ["search of the defect's forms with the learned potential PET-MAD (298 atoms): 307 s on 16 vCPUs (Intel Xeon).", "relaxation with r²SCAN, 8 runs (298 atoms): 122 to 943 s each on 16 vCPUs (AMD EPYC, Intel Xeon, Intel Xeon 6975P-C, Intel Xeon Platinum 8488C).", "single point with r²SCAN, 4 runs (298 atoms): 236 to 1,483 s each on 32 vCPUs (AMD EPYC, AMD EPYC 9755, Intel Xeon).", "relaxations with a learned potential, and not DFT (298 atoms): 13 s on one shared H100.", "single point with HSE06 (298 atoms): 178 s on one H200.", "run in the DFT code that needed a larger machine (298 atoms): 2,928 s on 60 vCPUs (AMD EPYC).", "single point with HSE06 (298 atoms): 236 s on one H100.", "single point with LAK, 2 runs (298 atoms): 547 to 897 s each on 32 vCPUs (AMD EPYC).", "single point with PBEsol, 2 runs (298 atoms): 448 to 702 s each on 32 vCPUs (AMD EPYC, Intel Xeon)."]}